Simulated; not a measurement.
{"formula": "Cs2RbSn2I7", "space_group": "I4/mmm", "property": "orbital make-up of the electronic states", "method": {"name": "r²SCAN+rVV10, with Löwdin's projections of the states", "program": "our DFT code", "known_error": "In our tests on 61 crystals, our DFT code and VASP agreed within 0.05 eV on a centre and 1 point on a share nine times in ten, but another choice of orbitals often changes a share by 10 to 60% of itself, and typically moves a centre by 0.1 eV, or by 0.3 for an early metal's d and 0.7 for a metal's p."}, "notes": ["Our DFT code projects the states on free atoms' orbitals, made orthogonal by Löwdin's method, and our own script averages over energy, so counts and shares are approximate.", "A shell's centre is the mean energy of the middle 80% of its filled states, over all its element's atoms, and its marks are the means around their 10% and 90% points. Its count includes its share of the bonds, so a formally empty shell has one too.", "Energies are from the valence-band top, and states are counted down to −17 eV. A shell may have gaps between its marks, so its centre is a mean and needn't be a level. Weight in a distant band can pull a mark far out, and the centre too.", "The shares of the highest filled and the lowest empty state are means over any states that are degenerate with them. Those within 0.3 eV can differ, since a flatter band nearby can outweigh that state.", "The rest of the states lies in shells that aren't named, such as most elements' outer s, or in no orbital, as between the atoms. Most metals' empty p shells aren't projected on, so their neighbours' counts and shares take in part of that weight.", "The empty d shell of Cs isn't projected on, so the other atoms' shares take in part of that weight.", "These states are calculated without spin–orbit coupling, which would split Cs 5p, I 5p, Rb 4p and Sn 5p.", "The remaining notes are on the crystal's structure and ground state.", "With spin–orbit coupling a gap in r²SCAN+rVV10 is usually too narrow, so it needn't be nearer the real one than the gap without."], "caution": "The crystal's structure or ground state is in some doubt; see the notes after the results.", "values": {"filled_shells": {"Cs 5p": {"electrons_per_atom": 6.0, "centre_eV": -9.1, "lower_mark_eV": -9.1, "upper_mark_eV": -9.1}, "Rb 4p": {"electrons_per_atom": 6.0, "centre_eV": -12.07, "lower_mark_eV": -12.1, "upper_mark_eV": -12.0}, "Sn 5s": {"electrons_per_atom": 1.9, "centre_eV": -6.26, "lower_mark_eV": -9.7, "upper_mark_eV": -1.1}, "Sn 5p": {"electrons_per_atom": 1.8, "centre_eV": null, "lower_mark_eV": null, "upper_mark_eV": -2.2}, "I 5p": {"electrons_per_atom": 5.4, "centre_eV": -2.73, "lower_mark_eV": -4.4, "upper_mark_eV": -1.8}}, "shares_within_0.3_eV_of_the_valence_band_top_percent": {"I 5p": 51, "Sn 5s": 31, "Sn 5p": 14, "the rest": 5}, "shares_within_0.3_eV_of_the_conduction_band_bottom_percent": {"Sn 5p": 77, "I 5p": 7, "Sn 5s": 1, "the rest": 15}, "shares_of_the_highest_filled_state_percent": {"I 5p": 60, "Sn 5s": 36, "Sn 5p": 2, "the rest": 2}, "shares_of_the_lowest_empty_state_percent": {"Sn 5p": 82, "I 5p": 2, "the rest": 16}}, "structure": {"cell": {"a": 6.133, "c": 31.04}, "sites": [["Cs", "4e", 0, 0, 0.1774], ["Rb", "2a", 0, 0, 0], ["Sn", "4e", 0, 0, 0.3987], ["I", "2b", 0, 0, 0.5], ["I", "4e", 0, 0, 0.2993], ["I", "8g", 0, 0.5, 0.0945]], "relaxed_in": "r²SCAN+rVV10", "starting_structure": "a calculated one from the Alexandria database"}, "ground_state": {"method": "r²SCAN+rVV10", "program": "our DFT code", "energy_above_hull_meV_per_atom": 46, "magnetic_order": "none"}, "notes_on_the_results": {"notes": ["Part of Sn 5p lies far down, among the s bands, which pull its lower mark down to −13.1 eV, and can pull its centre too, which comes out at −4.99 eV, so neither is given as a value.", "The highest energy at which Cs 5p holds most of the states is −9.04 eV, and the next band begins 0.55 eV above that. The highest energy at which Rb 4p holds most of the states is −11.99 eV, and the next band begins 2.85 eV above that.", "The remaining notes are on the crystal's structure and ground state.", "At its size, the gap in r²SCAN+rVV10 is typically 20 to 40% too narrow, by our tests, and can be under half the real one."]}, "run_times": {"this_property": ["Our DFT code, r²SCAN+rVV10 single point with density of states (12 atoms, 5×5×5 k-mesh, 9×9×9 k-mesh for the density of states): 50 s on 16 vCPUs (Intel Xeon)."]}}